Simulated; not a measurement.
{"formula": "AuScSnSe3", "space_group": "Pnma", "property": "refractive index and optical absorption", "method": {"name": "r²SCAN+rVV10 by independent particles, moved to HSE06's gap, without excitons, local fields, phonons or spin–orbit coupling", "program": "dft", "known_error": "In our tests on 54 crystals with direct gaps over 1.2 eV, it missed the refractive index measured below the gap by 3% on average, while Abbe numbers were about a quarter too high, and absorption near the edge was often only half the measured."}, "notes": ["If p, d or f levels of Au form a band edge, spin–orbit coupling mixes them, which can shrink the spread between polarisations.", "Coordinates of k are in the reciprocal axes of the conventional cell."], "caution": "The crystal's structure or ground state is in some doubt; see the notes after the results.", "values": {"refractive_index_at_long_wavelengths": 3.58, "electronic_permittivity": 12.8, "refractive_index_at_589_nm": 4.17, "refractive_index_at_589_nm_by_polarisation": {"along a": 4.44, "along b": 3.79, "along c": 4.33}, "birefringence_at_long_wavelengths": 0.22, "birefringence_at_589_nm": 0.647, "abbe_number": null, "onset_of_direct_absorption_at_1_per_μm_eV": 1.35, "onset_above_band_gap_eV": 1.06, "onset_of_direct_absorption_at_10_per_μm_eV": 1.62, "direct_absorption_at_589_nm_per_μm": 31, "efficiency_of_an_ideal_solar_cell_0.5_μm_thick_by_direct_absorption_percent": 1.8}, "structure": {"cell": {"a": 9.933, "b": 3.944, "c": 14.988}, "sites": [["Au", "4c", 0.1865, 0.25, 0.1498], ["Sc", "4c", 0.161, 0.25, 0.4618], ["Sn", "4c", 0.0136, 0.25, 0.7978], ["Se", "4c", 0.1595, 0.25, 0.9893], ["Se", "4c", 0.2894, 0.25, 0.2972], ["Se", "4c", 0.5028, 0.25, 0.8924]], "relaxed_in": "r²SCAN+rVV10", "starting_structure": "a calculated one from the Open Quantum Materials Database"}, "ground_state": {"method": "r²SCAN+rVV10", "program": "dft", "energy_above_hull_meV_per_atom": 46, "magnetic_order": "none"}, "notes_on_the_results": {"notes": ["Every transition is moved up by 0.31 eV, which makes the least direct gap 1.34 eV, as in HSE06. The band gap in HSE06 is 0.28 eV, and without phonons nothing is absorbed between the two.", "The transition across r²SCAN+rVV10's least direct gap, at a point near k = (0.15, 0, 0.04), is allowed: its Kane energy 2|p|²/m is 1.42 eV, as a mean over polarisations (4.2 along a, 0.00 along b and 0.07 along c).", "Some polarisation reaches 1 per μm at 1.34 eV, and at 1.43 eV all of them do, a spread of 0.09 eV. By axis, it is first reached at 1.34 eV along a, 1.43 eV along b and 1.38 eV along c.", "Up to 8 eV, the mean ε₂, smoothed by 0.1 eV, has a peak of 13 at 2.8 eV.", "Light of 589 nm lies above the direct gap, so the index there is the real part of a complex one, which we haven't tested and which can change fast with the wavelength. The mean index doesn't rise from 656 nm to 486, where it is 4.29 and 3.78, so it has no Abbe number.", "Sunlight (AM1.5G) offers 69.0 mA/cm² above the band gap of 0.28 eV, of which a film 500 nm thick on a mirror, with no reflection at its front, absorbs 34.4 by direct transitions. With only the radiative loss of a perfect absorber with that gap, a film's efficiency would be 1.8%. With so indirect a gap a real film also absorbs with a phonon's help, as silicon does, and could be far more efficient.", "The onsets share the error of HSE06's gap. In our tests on 27 semiconductors to which it gave under 1 eV, HSE06 missed the measured gap by 0.2 eV on average.", "The remaining notes are on the crystal's structure and ground state.", "In r²SCAN+rVV10, a gap as narrow as this crystal's is often half the real one, or less."]}, "run_times": {"this_property": ["HSE06 single point with band energies (24 atoms, 32 k-points, bands at 5 k-points): 1.7 min on 32 vCPUs (Intel Xeon).", "r²SCAN+rVV10 single point with independent-particle optics (24 atoms, 60 k-points, 30-point k-mesh for the optics, 311 bands, k·p interpolation between the k-points): 42 s on 16 vCPUs (AMD EPYC).", "r²SCAN+rVV10 single point with independent-particle optics (24 atoms, 60 k-points, 1 k-point for the optics, 56 empty bands): 50 s on 16 vCPUs (Intel Xeon).", "Together these used 79 vCPU-minutes."]}}